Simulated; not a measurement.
{"material": "amorphous SiO₂/largely crystalline HfO₂ with an oxide layer of 75% Al and 25% Ge", "family": "dipole layers between amorphous silica and largely crystalline hafnia", "design": {"dopant": "Ge", "codopant": "Al", "share": 75}, "added_cations_1e14_per_cm2": {"Al": 5.44, "Ge": 1.81}, "method": "Learned potentials made this structure. NEP89 quenched the two films, and PET-MAD relaxed them, and then, with every mass set to 25 u, melted the middle of the stack at 5000 K, held it at 3200 K for 4.5 ps, cooled it to 1400 K in 9 ps and then to 100 K, and relaxed it. r²SCAN at 500 eV (PAW, Γ point, dipole correction) then relaxed it for up to 12 steps, towards 0.12 eV/Å. Atoms tagged 0 stayed where the potentials put them, and those tagged 2 moved as one body. The undoped stacks' and crystalline oxides' values were calculated beforehand in the DFT code, with the same PAW files. A threshold shift is the vacuum step of a blank, which is the same stack with a layer of HfO₂, less this stack's.", "check_against_measurements": "This method missed its check: for six elements, differences between mean shifts were 0.32 V off, where 0.25 was allowed and predicting no change gives 0.44. That supports a large change's direction, and not its size. The other quantities are unchecked. Measured with Al alone, in other stacks: +40 mV for each 10¹⁴/cm² (Suarez-Segovia et al., IEEE Electron Device Letters), and +0.12 V for 0.56 nm of its oxide (Zheng et al., IEEE Transactions on Electron Devices, 2022). No measured shift was compared for Ge.", "limits": "There is no silicon channel, gate metal or fixed charge, and the layer was put at the interface by hand. The potentials have no explicit long-range electrostatics. PET-MAD's energies favour large dipoles more than r²SCAN's do, so it probably exaggerates differences between layers. The slab's free faces can set its gap. The melt's height is fixed by an assumed volume for each oxide, which the added thickness mostly repeats.", "note": "This is one small glass. Its step scatters from glass to glass by 0.6 to 1.2 V, depending on the layer, so only the mean of many is a prediction. A state's shares are as the DFT code divides it among the atoms, and another division would give other shares.", "zero_of_the_shifts": "The blank only adds HfO₂ to HfO₂, which should shift nothing, yet its vacuum step lies 0.26 ± 0.05 V from that of the stack with no layer, for an unknown cause. So the zero of these shifts is unsure by about that much, and those from the blank were mostly more negative than the measured ones.", "threshold_shift_of_all_cells_V": {"mean": 0.224, "standard_error": 0.083, "cells": 125, "mean_from_the_stack_with_no_layer": 0.476}, "r2SCAN": {"vacuum_step_hafnia_less_silica_eV": -2.381, "slab_gap_eV": 3.58, "highest_filled_state_shares": {"Si": 0.03, "O": 0.96, "Hf": 0.0, "Ge": 0.0, "Al": 0.01}, "lowest_empty_state_shares": {"Si": 0.0, "O": 0.38, "Hf": 0.62, "Ge": 0.0, "Al": 0.0}, "threshold_shift_V": 1.14, "largest_force_left_eV_per_angstrom": 0.111, "dopants": {"Al": {"effective_coordination_number": 3.99, "oxygen_bond_angstrom": 1.783, "share_of_its_oxygens_on_Si": 0.38, "share_of_its_oxygens_on_Hf": 0.57}, "Ge": {"effective_coordination_number": 4.23, "oxygen_bond_angstrom": 1.768, "share_of_its_oxygens_on_Si": 0.22, "share_of_its_oxygens_on_Hf": 0.56}}, "Si_O_Si_bridges": 41, "oxygens_on_one_Si": 14, "O_O_bonds": 0}, "structure_from_the_learned_potentials": {"cell_angstrom": [10.5, 10.5, 29.0], "elements": "Si Si O O O O Si Si O Si Si Si O O Si O O O O O Si Si Si O Si Si O O Si Si O Si O O O O O Si Si O O O O O O O O O O O Si O Si O O O Si O O O Si O O O O O O O O Si Si O O O O O Hf Hf Hf O O O Hf O O O O O Hf O Hf O Hf O O O O Hf O O Hf O Hf Hf Hf O O Hf Hf O Hf O O O O O Hf O O O O O Hf Hf Hf O Hf O Hf O O O O O O Hf O O O O O Hf O Hf O O Ge O O O Al O Al O O Al Al O O Ge O O O Al Al", "tags": "111011101000100000101010100111110001000011100110010010100101111001100101112111111212122221212121122212221112112222121112212121122211112222221121111111111111111111111", "positions_angstrom": [[3.005, 0.331, 12.84], [8.197, 0.972, 9.346], [1.825, 5.677, 9.692], [2.651, 1.291, 7.386], [4.413, 6.977, 14.944], [10.406, 9.804, 12.413], [3.358, 7.384, 16.16], [8.625, 1.405, 6.276], [8.391, 7.081, 12.976], [2.862, 2.906, 7.316], [1.826, 6.92, 8.669], [10.411, 3.842, 6.227], [2.825, 1.589, 16.334], [6.499, 3.457, 7.55], [7.624, 4.631, 7.594], [4.256, 3.054, 6.395], [7.015, 5.874, 6.77], [8.949, 10.359, 5.854], [6.364, 8.664, 12.915], [7.37, 8.236, 5.728], [9.384, 0.407, 11.858], [3.783, 0.12, 7.423], [2.98, 4.59, 10.025], [3.461, 9.398, 6.392], [7.253, 7.648, 11.97], [7.291, 8.768, 8.934], [8.755, 1.414, 7.92], [5.752, 4.75, 13.836], [9.661, 3.419, 12.618], [7.868, 3.868, 10.37], [7.851, 0.111, 12.18], [4.625, 6.598, 11.179], [2.096, 7.242, 5.523], [6.136, 8.044, 8.044], [7.091, 1.838, 5.79], [3.682, 6.334, 12.429], [9.135, 4.276, 7.139], [0.604, 6.722, 6.01], [6.324, 7.329, 6.581], [3.176, 3.6, 8.775], [4.465, 0.538, 13.628], [2.312, 9.691, 13.752], [7.605, 2.33, 9.966], [7.843, 4.937, 9.157], [9.776, 2.42, 5.644], [7.652, 8.198, 10.44], [1.822, 8.309, 9.592], [1.421, 3.504, 6.81], [3.222, 7.095, 7.846], [9.278, 4.035, 11.172], [3.409, 7.758, 6.368], [8.639, 8.682, 7.975], [6.691, 3.807, 13.006], [4.869, 7.239, 5.859], [4.292, 8.051, 10.54], [10.0, 7.893, 5.745], [8.78, 8.806, 6.327], [3.039, 10.228, 11.328], [7.026, 10.352, 9.182], [6.687, 4.063, 11.447], [2.165, 3.414, 12.88], [6.183, 6.519, 11.552], [2.569, 3.768, 11.343], [5.224, 0.85, 7.199], [3.758, 9.966, 8.884], [0.599, 3.892, 13.142], [4.38, 5.389, 10.116], [0.204, 5.249, 5.39], [0.657, 6.54, 7.628], [3.168, 9.125, 10.118], [5.748, 2.313, 6.678], [2.268, 1.772, 12.927], [0.77, 4.314, 17.771], [8.266, 3.254, 16.412], [7.856, 2.458, 23.605], [6.004, 2.203, 15.964], [8.991, 10.192, 16.288], [4.952, 4.382, 19.458], [5.009, 7.653, 19.308], [0.765, 9.352, 19.896], [6.732, 7.714, 17.95], [2.606, 5.962, 23.598], [10.092, 4.237, 19.424], [10.297, 2.461, 23.548], [6.541, 2.244, 13.45], [7.858, 5.956, 23.6], [2.599, 9.462, 23.602], [10.251, 7.713, 21.591], [9.002, 7.71, 23.178], [0.377, 0.566, 17.834], [6.415, 9.458, 22.077], [9.823, 5.853, 15.89], [9.003, 0.707, 23.18], [0.788, 7.638, 17.946], [7.528, 4.204, 21.788], [7.355, 6.095, 15.631], [8.751, 5.414, 18.328], [3.749, 0.709, 23.178], [5.001, 0.708, 21.593], [7.531, 0.705, 21.792], [2.006, 2.458, 17.914], [5.002, 7.707, 21.591], [3.749, 7.71, 23.175], [3.752, 4.21, 23.179], [6.901, 2.306, 17.956], [5.987, 9.459, 20.001], [0.725, 2.472, 19.782], [1.166, 5.962, 22.072], [6.495, 10.488, 13.568], [6.501, 6.094, 19.975], [6.416, 5.956, 22.076], [7.53, 7.709, 21.79], [5.001, 4.208, 21.595], [10.253, 0.709, 21.592], [8.896, 8.04, 19.334], [10.298, 5.962, 23.545], [6.243, 7.692, 16.01], [5.925, 2.293, 19.862], [3.49, 3.374, 18.643], [2.279, 7.713, 21.783], [2.281, 0.712, 21.786], [2.725, 0.816, 18.905], [6.415, 2.455, 22.078], [4.584, 0.832, 15.883], [1.163, 9.462, 22.072], [8.713, 2.698, 19.27], [4.636, 0.408, 19.579], [10.294, 9.462, 23.547], [1.166, 2.461, 22.074], [2.604, 2.462, 23.603], [2.788, 8.915, 16.375], [3.071, 4.133, 13.979], [8.023, 0.766, 14.961], [8.306, 8.464, 15.635], [5.04, 9.458, 23.545], [9.003, 4.206, 23.175], [5.046, 2.458, 23.551], [5.048, 5.962, 23.551], [7.851, 9.458, 23.61], [2.28, 4.211, 21.788], [0.564, 6.013, 19.995], [1.919, 9.578, 18.067], [10.252, 4.207, 21.589], [9.745, 0.952, 19.428], [9.726, 1.821, 12.572], [2.29, 6.215, 16.194], [0.041, 7.695, 19.629], [5.363, 0.757, 17.79], [5.792, 9.675, 15.469], [8.346, 3.821, 13.636], [9.099, 7.075, 14.633], [4.536, 7.361, 17.288], [7.524, 2.479, 14.991], [9.469, 0.495, 10.239], [8.265, 0.52, 18.053], [8.381, 5.014, 16.566], [4.164, 5.501, 13.853], [3.541, 9.071, 19.2], [0.16, 10.26, 15.335], [0.631, 9.303, 13.932], [6.276, 4.181, 18.005], [3.918, 6.033, 19.578], [0.235, 7.695, 14.328], [7.79, 6.774, 18.949], [0.759, 6.011, 16.922]]}, "structure_after_r2SCAN": {"cell_angstrom": [10.5, 10.5, 29.0], "elements": "Si Si O O O O Si Si O Si Si Si O O Si O O O O O Si Si Si O Si Si O O Si Si O Si O O O O O Si Si O O O O O O O O O O O Si O Si O O O Si O O O Si O O O O O O O O Si Si O O O O O Hf Hf Hf O O O Hf O O O O O Hf O Hf O Hf O O O O Hf O O Hf O Hf Hf Hf O O Hf Hf O Hf O O O O O Hf O O O O O Hf Hf Hf O Hf O Hf O O O O O O Hf O O O O O Hf O Hf O O Ge O O O Al O Al O O Al Al O O Ge O O O Al Al", "tags": "111011101000100000101010100111110001000011100110010010100101111001100101112111111212122221212121122212221112112222121112212121122211112222221121111111111111111111111", "positions_angstrom": [[2.763, 0.312, 12.768], [8.172, 0.987, 9.337], [1.786, 5.684, 9.695], [2.651, 1.291, 7.386], [4.082, 6.909, 14.874], [10.131, 9.738, 12.487], [2.979, 7.257, 16.059], [8.625, 1.405, 6.276], [8.224, 7.056, 12.964], [2.862, 2.906, 7.316], [1.826, 6.92, 8.669], [10.411, 3.842, 6.227], [2.422, 1.502, 16.249], [6.499, 3.457, 7.55], [7.624, 4.631, 7.594], [4.256, 3.054, 6.395], [7.015, 5.874, 6.77], [8.949, 10.359, 5.854], [6.218, 8.659, 12.896], [7.37, 8.236, 5.728], [9.199, 0.401, 11.892], [3.783, 0.12, 7.423], [2.913, 4.573, 10.02], [3.461, 9.398, 6.392], [7.119, 7.649, 11.949], [7.291, 8.768, 8.934], [8.755, 1.414, 7.92], [5.572, 4.74, 13.76], [9.496, 3.384, 12.661], [7.792, 3.859, 10.35], [7.638, 0.157, 12.13], [4.494, 6.602, 11.169], [2.096, 7.242, 5.523], [6.136, 8.044, 8.044], [7.091, 1.838, 5.79], [3.506, 6.314, 12.381], [9.135, 4.276, 7.139], [0.604, 6.722, 6.01], [6.324, 7.329, 6.581], [3.176, 3.6, 8.775], [4.224, 0.528, 13.536], [2.084, 9.698, 13.727], [7.531, 2.333, 9.928], [7.843, 4.937, 9.157], [9.776, 2.42, 5.644], [7.582, 8.187, 10.446], [1.75, 8.326, 9.537], [1.421, 3.504, 6.81], [3.222, 7.095, 7.846], [9.169, 3.992, 11.206], [3.409, 7.758, 6.368], [8.639, 8.682, 7.975], [6.521, 3.805, 12.933], [4.869, 7.239, 5.859], [4.183, 8.066, 10.556], [10.0, 7.893, 5.745], [8.78, 8.806, 6.327], [2.822, 10.22, 11.269], [7.026, 10.352, 9.182], [6.576, 4.074, 11.382], [1.984, 3.383, 12.836], [6.045, 6.528, 11.556], [2.433, 3.747, 11.317], [5.224, 0.85, 7.199], [3.758, 9.966, 8.884], [0.438, 3.874, 13.161], [4.308, 5.375, 10.125], [0.204, 5.249, 5.39], [0.657, 6.54, 7.628], [3.081, 9.134, 10.074], [5.748, 2.313, 6.678], [2.022, 1.742, 12.863], [0.294, 4.223, 17.673], [7.862, 3.217, 16.384], [7.26, 2.378, 23.505], [5.659, 2.099, 15.841], [8.667, 10.162, 16.257], [4.395, 4.303, 19.349], [4.505, 7.588, 19.193], [0.27, 9.261, 19.781], [6.282, 7.707, 17.897], [2.01, 5.882, 23.498], [9.596, 4.148, 19.311], [9.702, 2.381, 23.447], [6.301, 2.248, 13.362], [7.262, 5.876, 23.5], [2.003, 9.382, 23.502], [9.655, 7.633, 21.491], [8.406, 7.63, 23.077], [-0.151, 0.499, 17.744], [5.819, 9.378, 21.977], [9.466, 5.782, 15.81], [8.407, 0.627, 23.079], [0.345, 7.538, 17.839], [6.933, 4.124, 21.688], [6.969, 6.078, 15.62], [8.254, 5.326, 18.239], [3.154, 0.629, 23.078], [4.406, 0.628, 21.493], [6.935, 0.625, 21.691], [1.505, 2.34, 17.785], [4.406, 7.627, 21.49], [3.154, 7.631, 23.074], [3.156, 4.13, 23.079], [6.422, 2.257, 17.881], [5.434, 9.398, 19.917], [0.197, 2.386, 19.694], [0.57, 5.883, 21.971], [6.261, 10.493, 13.499], [5.983, 6.011, 19.868], [5.82, 5.877, 21.976], [6.934, 7.629, 21.689], [4.406, 4.128, 21.494], [9.657, 0.629, 21.492], [8.417, 7.941, 19.201], [9.702, 5.882, 23.444], [5.877, 7.677, 15.946], [5.406, 2.219, 19.791], [2.93, 3.25, 18.631], [1.684, 7.633, 21.683], [1.685, 0.632, 21.686], [2.186, 0.714, 18.799], [5.819, 2.375, 21.978], [4.206, 0.772, 15.764], [0.567, 9.382, 21.972], [8.193, 2.629, 19.192], [4.104, 0.356, 19.459], [9.698, 9.382, 23.447], [0.57, 2.381, 21.974], [2.009, 2.382, 23.503], [2.354, 8.765, 16.261], [2.918, 4.056, 13.942], [7.766, 0.741, 14.897], [8.019, 8.427, 15.594], [4.444, 9.378, 23.445], [8.407, 4.126, 23.075], [4.45, 2.378, 23.451], [4.452, 5.882, 23.45], [7.255, 9.378, 23.51], [1.684, 4.131, 21.688], [0.044, 5.93, 19.897], [1.432, 9.484, 17.9], [9.656, 4.127, 21.489], [9.22, 0.884, 19.345], [9.563, 1.785, 12.658], [1.954, 6.053, 16.157], [-0.444, 7.614, 19.504], [4.878, 0.735, 17.701], [5.477, 9.662, 15.409], [8.145, 3.784, 13.633], [8.865, 7.078, 14.609], [4.138, 7.283, 17.192], [7.205, 2.434, 14.94], [9.406, 0.526, 10.289], [7.776, 0.447, 17.97], [8.012, 4.973, 16.458], [3.97, 5.441, 13.781], [3.045, 9.0, 19.023], [-0.086, 10.151, 15.4], [0.419, 9.251, 13.97], [5.681, 4.071, 17.883], [3.395, 5.972, 19.444], [0.036, 7.639, 14.371], [7.286, 6.687, 18.852], [0.396, 5.915, 16.836]]}, "run_times": ["melt and quench of 2 cells with the learned potential PET-MAD, 64 runs (165 atoms): 2,256 to 6,742 s each on 4 vCPUs (AMD EPYC, Intel Xeon).", "r²SCAN relaxation, 128 runs (165 atoms): 96 to 715 s each on 16 vCPUs (AMD EPYC, Intel Xeon).", "HSE06 single point, 4 runs (165 atoms): 383 to 537 s each on 16 vCPUs (AMD EPYC)."]}